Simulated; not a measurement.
{"formula": "CdIn2Se2S2", "space_group": "C2", "property": "refractive index and optical absorption", "method": {"name": "r²SCAN+rVV10 by independent particles, moved to HSE06's gap, without excitons, local fields, phonons or spin–orbit coupling", "program": "dft", "known_error": "In our tests on 54 crystals with direct gaps over 1.2 eV, it missed the refractive index measured below the gap by 3% on average, while Abbe numbers were about a quarter too high, and absorption near the edge was often only half the measured."}, "notes": ["The onsets share the error of HSE06's gap. In our tests on 150 semiconductors to which it gave 1 to 4 eV, HSE06 missed the measured gap by 0.3 eV on average, and was up to about 1 eV too narrow in ionic ones.", "The remaining notes are on the crystal's structure and ground state.", "The gap in r²SCAN+rVV10 is typically 20 to 30% too narrow, by our tests."], "caution": "Some of these results are doubtful; see the notes after them.", "values": {"refractive_index_at_long_wavelengths": 2.46, "electronic_permittivity": 6.07, "refractive_index_at_589_nm": 2.74, "refractive_index_at_589_nm_by_polarisation": {"along b": 2.68, "nearly perpendicular to the ab plane": 2.71, "at 8° from a": 2.82}, "birefringence_at_long_wavelengths": 0.042, "birefringence_at_589_nm": 0.134, "abbe_number": null, "onset_of_direct_absorption_at_1_per_μm_eV": 2.19, "onset_above_band_gap_eV": 0.07, "onset_of_direct_absorption_at_10_per_μm_eV": 3.21, "direct_absorption_at_589_nm_per_μm": 0, "efficiency_of_an_ideal_solar_cell_0.5_μm_thick_by_direct_absorption_percent": 18.3}, "structure": {"cell": {"a": 8.121, "b": 11.287, "c": 5.755, "beta": 134.17}, "sites": [["Cd", "2a", 0, 0, 0], ["In", "2a", 0, 0.4969, 0], ["In", "2b", 0, 0.7425, 0.5], ["Se", "4c", 0.2211, 0.3566, 0.4946], ["S", "4c", 0.2478, 0.1293, 0.9826]], "relaxed_in": "r²SCAN+rVV10", "starting_structure": "a calculated one from the Open Quantum Materials Database"}, "ground_state": {"method": "r²SCAN+rVV10", "program": "dft", "energy_above_hull_meV_per_atom": 32, "magnetic_order": "none"}, "notes_on_the_results": {"notes": ["Every transition is moved up by 0.50 eV, which makes the least direct gap 2.12 eV, as in HSE06. That is also its band gap.", "The transition across r²SCAN+rVV10's least direct gap, at Γ, is allowed: its Kane energy 2|p|²/m is 3.08 eV, as a mean over polarisations. Another strong transition lies only 0.10 eV higher, and isn't counted.", "Some polarisation reaches 1 per μm at 2.13 eV, and at 2.28 eV all of them do, a spread of 0.14 eV. The first polarisation lies at 8° from a and the last along b, 90° apart.", "Up to 9 eV, the mean ε₂, smoothed by 0.1 eV, has a peak of 9.7 at 6.2 eV.", "The mean index rises by 0.1645 from 656 to 486 nm, for an Abbe number of 10.6, which doesn't count, since the crystal absorbs at or near those wavelengths.", "Sunlight (AM1.5G) offers 12.2 mA/cm² above the band gap of 2.12 eV, of which a film 500 nm thick on a mirror, with no reflection at its front, absorbs 10.9. With only the radiative loss of a perfect absorber with that gap, a film's efficiency would be 18.3%.", "Spin–orbit coupling, which is left out, narrows the band gap by 0.05 eV, and may move the onsets by as much. The absorption at 589 nm could then be much stronger.", "The remaining notes are on the crystal's structure and ground state.", "Another structure of this formula, one from the Materials Project in space group F-43m, lies 16 meV per atom below the crystal."]}, "run_times": {"this_property": ["HSE06 single point with band energies (7 atoms, 48 k-points, bands at 3 k-points): 11 s on 16 vCPUs (AMD EPYC).", "r²SCAN+rVV10 single point with independent-particle optics (7 atoms, 96 k-points, 48-point k-mesh for the optics, 80 bands, k·p interpolation between the k-points): 78 s on 4 vCPUs (Intel Xeon).", "r²SCAN+rVV10 single point with independent-particle optics (7 atoms, 96 k-points, 1 k-point for the optics, 14 empty bands): 56 s on 4 vCPUs (Intel Xeon).", "Together these used 12 vCPU-minutes."]}}